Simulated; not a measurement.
{"formula": "C12H11BrO4", "space_group": "P-1", "property": "band gap under pressure", "method": {"name": "r²SCAN+rVV10, from cells of slightly less and more volume with the shape and atoms relaxed, at 0 K", "program": "dft", "known_error": "In our tests of r²SCAN on nine mostly stiff crystals without moments, the gap's dE/d ln V was on average 1.0 eV from the measured one and its dE/dP 7 meV per GPa, though a soft crystal's error per GPa can be many times that."}, "notes": ["Its molecules, chains or layers are only weakly bound to one another, so the modulus, and any slope per GPa, is rough.", "The remaining notes are on the crystal's structure and ground state.", "In a crystal of molecules, the gap in r²SCAN+rVV10 was typically 35 to 45% narrower than by G₀W₀ in our tests."], "structure": {"cell": {"a": 6.396, "b": 8.841, "c": 9.649, "alpha": 92.96, "beta": 86.37, "gamma": 98.73}, "sites": [["C", "2i", 0.0202, 0.1658, 0.3542], ["C", "2i", 0.0321, 0.0448, 0.82], ["C", "2i", 0.0931, 0.9081, 0.757], ["C", "2i", 0.1343, 0.9008, 0.2322], ["C", "2i", 0.1865, 0.1059, 0.4075], ["C", "2i", 0.2047, 0.4249, 0.0575], ["C", "2i", 0.2403, 0.9724, 0.3445], ["C", "2i", 0.2675, 0.8557, 0.8182], ["C", "2i", 0.3797, 0.6523, 0.6479], ["C", "2i", 0.392, 0.7669, 0.2745], ["C", "2i", 0.3876, 0.7444, 0.7792], ["C", "2i", 0.4497, 0.2745, 0.1234], ["H", "2i", 0.0154, 0.7256, 0.6014], ["H", "2i", 0.0699, 0.3337, 0.0682], ["H", "2i", 0.1155, 0.1023, 0.9068], ["H", "2i", 0.1576, 0.5349, 0.0887], ["H", "2i", 0.2692, 0.1612, 0.4952], ["H", "2i", 0.2706, 0.4241, 0.9506], ["H", "2i", 0.3142, 0.9186, 0.914], ["H", "2i", 0.3246, 0.7108, 0.5643], ["H", "2i", 0.3622, 0.6588, 0.3278], ["H", "2i", 0.4711, 0.3875, 0.3827], ["H", "2i", 0.5414, 0.779, 0.2121], ["O", "2i", 0.2218, 0.7746, 0.1871], ["O", "2i", 0.3636, 0.4033, 0.1511], ["O", "2i", 0.3952, 0.893, 0.376], ["O", "2i", 0.397, 0.1858, 0.0269], ["Br", "2i", 0.1759, 0.454, 0.6582]], "relaxed_in": "r²SCAN+rVV10", "starting_structure": "a measured one from the Crystallography Open Database"}, "values": {"gap_slope_with_pressure_meV_per_GPa": -151, "gap_slope_with_log_volume_eV": 1.89, "least_direct_gap_slope_with_log_volume_eV": 1.89, "hydrostatic_bulk_modulus_GPa": 12.6}, "ground_state": {"method": "r²SCAN+rVV10", "program": "dft", "energy_above_hull_meV_per_atom": 271, "band_gap_eV": 2.06, "magnetic_order": "none"}, "notes_on_the_results": {"notes": ["With 2% less and more volume (steps of 0.02 in ln V), and the shape and atoms relaxed, the pressure changes by +0.27 and −0.23 GPa, which is a bulk modulus of 12.6 GPa. Each 1% of volume changes a by 0.24%, b by 0.34% and c by 0.38%, and the angles too.", "The r²SCAN+rVV10 gap changes by −37 meV when squeezed and by +39 meV when stretched, so dE/d ln V is 1.89 eV and dE/dP is −150.5 meV per GPa.", "The gap stays direct, so the least direct gap has nearly the same slope.", "The remaining notes are on the crystal's structure and ground state.", "Its volume ends 8% smaller than in the measured structure from which it began. The calculation leaves out thermal and zero-point expansion."]}, "run_times": {"this_property": ["r²SCAN+rVV10 relaxation in a fixed cell, 11 runs (56 atoms, 80 k-points): from 34 s (1 step) to 3.6 min (8 steps) on 16 vCPUs (Intel Xeon), summing to 24 min.", "r²SCAN+rVV10 single point with band energies, 3 runs (56 atoms, 24 k-points, bands at 36 k-points): 16 to 25 s each on 16 vCPUs (Intel Xeon), summing to 62 s.", "Together these used 6.7 vCPU-hours."]}}